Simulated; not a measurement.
{"formula": "Ti2V4C3P3", "space_group": "C2/c", "property": "plasma frequency and Fermi velocity", "method": {"name": "r²SCAN", "program": "The DFT code and BoltzTraP2 26.3.1", "known_error": "In our tests on 28 metals, its plasma frequencies missed the measured ones by 13% in the median and were mostly too high, most of all in the magnets Fe and FeSn, at 1.7 and 2.6 times the measured."}, "notes": ["BoltzTraP2 interpolated the bands from 540 irreducible k-points. The sums over the Fermi surface are at 300 K, without spin–orbit coupling. The plasma frequency is Drude's, unscreened. All electrons are taken to have one mean free path λ, which isn't calculated. Correlations that make electrons heavier are left out."], "structure": {"cell": {"a": 9.306, "b": 5.378, "c": 11.45, "beta": 105.7}, "sites": [["Ti", "8f", 0.0484, 0.0829, 0.8967], ["V", "8f", 0.1158, 0.4154, 0.0968], ["V", "8f", 0.2183, 0.4172, 0.4033], ["C", "4c", 0.25, 0.25, 0], ["C", "8f", 0.0842, 0.253, 0.5], ["P", "4e", 0, 0.5724, 0.25], ["P", "8f", 0.1722, 0.089, 0.2498]], "relaxed_in": "r²SCAN", "starting_structure": "a calculated one from the Open Quantum Materials Database"}, "values": {"plasma_frequency_eV": 2.59, "rms_fermi_velocity_1e5_m_per_s": 3.11, "resistivity_times_mean_free_path_1e-16_ohm_m2": 23.8, "lowest_plasma_frequency_eV": 2.44, "highest_plasma_frequency_eV": 2.85, "resistivity_times_mean_free_path_along_best_axis_1e-16_ohm_m2": 21.3, "resistivity_times_mean_free_path_along_worst_axis_1e-16_ohm_m2": 25.6}, "ground_state": {"method": "r²SCAN", "program": "dft", "energy_above_hull_meV_per_atom": 0, "magnetic_order": "none"}, "notes_on_the_results": {"notes": ["The plasma frequency is 2.85 eV at 7° from c, 2.45 at 7° from the normal to the bc plane and 2.44 along b, with a root mean square of 2.59. On their own k-mesh, these sums have 0.31 states per eV and atom at the Fermi level.", "The resistivity times λ is 21.3 × 10⁻¹⁶ Ω m² at 2° from c, 24.9 at 2° from the normal to the bc plane and 25.6 along b, with a harmonic mean of 23.8."]}, "run_times": {"this_property": ["r²SCAN single point with band energies, 5 runs (24 atoms, 192 k-points): from 21 s (bands at 85 k-points) to 63 s (bands at 320 k-points) on 16 vCPUs (AMD EPYC), summing to 3.9 min.", "BoltzTraP2, band interpolation and Boltzmann transport, 3 runs (24 atoms): from 3 s (10 bands, 85 irreducible k-points) to 6 s (11 bands, 540 irreducible k-points) on 4 vCPUs (Intel Xeon), summing to 12 s.", "Together these used 63 vCPU-minutes."]}}